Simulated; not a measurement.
{"property": "migration barrier of a dopant or an impurity", "host": "Sc2O3", "host_structure": "bixbyite", "guest": "B", "defect": "interstitial B", "charge": 3, "unpaired_electrons": 0, "choice_of_charge": "A rough first look in r²SCAN tried the charges +3, +1 and −1. This one was taken as the lowest of those over part of the gap. It needn't be the stable one at a given Fermi level.", "definition": "The highest point of the lowest path that was found on which the guest can travel without end in at least one direction, counted from the defect's lowest form (a form is a relaxed local minimum), at a fixed charge and spin. As for diffusion in equilibrium, the path needn't pass through that form, though a guest that starts there has to get out of it first. The guest may take a host atom's site while that atom stays beside it (within 3.3 Å for the lowest form, unless the path has a lower one, and about 4.7 Å on the way, or 0.3 Å more in the larger cell). It leaves out the energy to form the defect, and any trapping at others.", "method": "Plane-wave PAW DFT in our DFT code, on the host's r²SCAN lattice, with the supercell fixed and all atoms free. Forms were relaxed from many starts and joined by climbing-image elastic bands, in r²SCAN at 420 eV, in 80 sites with one mean-value k-point. The search then went on from its low forms and hops in 320 sites with the Γ point. In all it took 114 relaxations and 84 bands in r²SCAN. r²SCAN's barrier is from single points on the deciding structures, at 520 eV with one mean-value k-point. HSE06's adds to each of those the change from r²SCAN to HSE06 in the 80-site cell, where both relaxed the forms and the bands. HSE06 had no search of its own. The barrier has no spin polarisation. Single points at 420 eV, with the searches' k-points, then tested the lowest form and the highest saddle against r²SCAN's triplet and, if that lay under 2.5 eV above, against a start with opposite spins. Warnings about magnetism can come from those. A charged cell has a uniform background, and no correction, which would nearly cancel in a barrier. There is no zero-point, thermal, spin–orbit or added dispersion term.", "known_errors": "Against measured barriers of interstitials, r²SCAN missed 13 in covalent semiconductors, mostly silicon, by 0.11 eV on average (at worst 0.75 too low); 5 of H, Li and He in TiO₂, SnO₂ and In₂O₃ by 0.42 eV on average (at worst 1.15 too low); and 10 loosely measured ones, most in nitrides, by 0.43 eV on average (at worst 1.15 too low). HSE06 did about as well. None was of a halogen or in HfO₂, ZrO₂ or Al₂O₃, and a measured barrier can include trapping or be along a harder direction. The search can miss a lower form or path. A second one, with other random starts and twice the effort, moved 3 of 97 barriers by over 0.1 eV. VASP, on the same structures, came within 0.02 eV of 18 r²SCAN barriers of closed-shell defects in hosts with a gap, on average, and 0.11 at worst.", "migration_barrier_eV": {"r2SCAN": 2.23, "HSE06": 2.34}, "r2SCAN_barrier_is_for_travel": "in all three dimensions", "directions": {"about": "These are r²SCAN's as relaxed, and those by extent count from form A. Directions and planes are in the conventional cell, and stand for their equivalents, which together may span more dimensions than one path does. All but the lowest had a lighter search, and so are upper bounds.", "r2SCAN_barriers_by_extent_of_travel_eV": {"in all three dimensions": 2.23}}, "path": {"about": "Structures and energies here are r²SCAN's as relaxed, before the final single points, and energies count from form A. A letter stands for all of a form's copies by symmetry, and a hop may be taken either way. Up to five of the lowest forms are listed, with those on the path. Other atoms than those named may lie well off their sites.", "forms": {"A": {"r2SCAN_energy_eV": 0.0, "is": "B between the sites. Nearest to the guest are 3 O at 1.37 to 1.38 Å."}, "B": {"r2SCAN_energy_eV": 0.02, "is": "B between the sites. Nearest to the guest are 4 O at 1.47 to 1.50 Å."}, "C": {"r2SCAN_energy_eV": 1.28, "is": "B between the sites, with a displaced Sc atom 2.7 Å from it. Nearest to the guest are 3 O at 1.40 Å."}, "D": {"r2SCAN_energy_eV": 1.36, "is": "B between the sites. Nearest to the guest are 4 O at 1.44 to 1.61 Å."}, "E": {"r2SCAN_energy_eV": 1.5, "is": "B between the sites. Nearest to the guest are 3 O at 1.39 Å."}, "F": {"r2SCAN_energy_eV": 1.86, "is": "B between the sites. Nearest to the guest are 4 O at 1.45 to 1.54 Å."}}, "hops": [{"hop": 1, "between": ["B", "A"], "largest_moves": "O by 0.8 Å and B by 0.5 Å", "r2SCAN_energies_along_it_eV": [0.02, 0.15, 0.32, 0.13, 0.0]}, {"hop": 2, "between": ["F", "A"], "largest_moves": "B by 0.9 Å, O by 0.9 Å and O by 0.8 Å", "r2SCAN_energies_along_it_eV": [1.86, 1.93, 1.11, 0.28, 0.0]}, {"hop": 3, "between": ["C", "F"], "largest_moves": "Sc by 1.0 Å, O by 1.0 Å and B by 0.8 Å", "r2SCAN_energies_along_it_eV": [1.28, 1.45, 1.8, 2.23, 1.86], "is_the_highest": true}], "a_sequence_of_hops_that_repeats": [1, 1, 2, 3, 3, 2], "at_the_highest_saddle": "Nearest to the guest are 3 O at 1.43 to 1.45 Å and 1 O at 1.95 Å."}, "r2SCAN_as_relaxed_by_sites_in_the_supercell_eV": {"80": 2.38, "320": 2.23, "80, for the larger cell's form and saddle": 2.38}, "structures": {"about": "The cells are the host's r²SCAN ones. The atoms are those within 4.5 Å of the guest, in Å from it, as r²SCAN relaxed them. The saddle needn't lie beside the lowest form.", "space_group": "Ia-3 (206)", "conventional_cell_ang": [[9.835, 0.0, 0.0], [0.0, 9.835, 0.0], [0.0, 0.0, 9.835]], "supercell_ang": [[-9.835, 9.835, 9.835], [9.835, -9.835, 9.835], [9.835, 9.835, -9.835]], "lowest_form": ["B 0.00 0.00 0.00", "O 0.68 -1.02 0.60", "O -1.09 0.57 0.61", "O 0.49 0.58 -1.15", "Sc -0.36 2.45 -0.34", "Sc -0.47 -0.77 2.41", "Sc 2.36 -0.71 -0.75", "O -1.70 -1.59 -1.48", "Sc -0.38 -2.82 -0.36", "O -1.65 -2.05 1.22", "O 1.01 -2.05 -1.80", "Sc -0.34 -0.75 -2.88", "Sc -2.90 -0.74 0.01", "O 0.95 2.89 1.21", "O 0.91 0.68 3.08", "O 3.21 0.21 0.84", "Sc 2.46 1.78 2.15", "O 1.07 3.31 -1.50", "Sc -2.49 1.88 2.20", "O 3.27 0.72 -1.85", "O -1.63 2.92 -1.87", "O -1.75 3.32 0.86", "Sc 1.83 1.88 -2.84", "O -1.79 0.32 3.43", "O -1.60 0.71 -3.69", "O 0.65 -2.02 3.49", "O -3.87 0.71 1.18", "O 1.08 0.29 -3.98", "O -3.86 0.27 -1.49", "O 0.68 -4.13 0.81", "Sc 1.88 -3.31 2.31", "O 3.74 -1.98 -1.41"], "highest_saddle": ["B 0.00 0.00 0.00", "O -1.36 0.13 -0.41", "O 0.37 0.10 1.39", "O 0.45 -1.28 -0.50", "O 0.58 1.82 -0.38", "Sc -1.13 -1.66 1.05", "Sc 2.25 1.21 0.63", "Sc -0.76 1.61 -1.96", "O 0.14 0.08 -2.95", "O 2.91 -0.33 -0.65", "Sc 1.75 -1.15 -2.18", "O -2.24 -0.32 2.04", "Sc -2.87 1.24 0.70", "O 0.25 -2.66 2.08", "Sc -0.81 0.86 3.18", "O -2.09 -2.70 -0.32", "O -2.12 2.69 -0.66", "Sc 1.77 -1.31 2.77", "O -1.69 2.36 2.05", "Sc -0.78 3.66 0.67", "O 3.20 0.01 2.06", "Sc -3.31 -1.35 -1.50", "Sc -0.81 -3.39 -1.87", "O 0.63 2.74 -3.00", "O 3.28 2.36 -0.73", "O 0.56 -2.62 -3.19", "O 0.63 -0.32 4.18", "Sc 1.46 -3.90 0.82", "O 2.92 -2.67 1.59", "O -4.25 0.09 -0.32", "O -2.15 -2.20 -2.99", "Sc 1.78 3.63 -1.50", "O 2.81 2.71 1.93", "O 2.88 0.16 -3.32", "Sc 4.24 -1.29 0.65"]}, "warnings_in_any_run_including_those_set_aside": {"cutoff_below_recommended": "The cutoff of 420 eV is below the recommended 500 eV.", "lost_moment": "An atom or the cell lost its initial magnetic moment.", "neb_end_point": "The last end point is at least 0.508 eV higher than another geometry on the same side of the energy maximum, so the barrier from this end point is underestimated."}, "run_times": ["a first look at one charge, with several r²SCAN relaxations side by side, in our DFT code (81 atoms): 241 s on 16 vCPUs (AMD EPYC).", "a stretch of the search, which is many r²SCAN relaxations and elastic bands, in our DFT code, 2 runs (81 to 321 atoms): 4,077 to 4,961 s each on 16 vCPUs (AMD EPYC).", "r²SCAN single point, in our DFT code, 2 runs (81 atoms): 20 to 24 s each on 16 vCPUs (AMD EPYC).", "r²SCAN single point, at the higher cutoff and on the finer mesh, in our DFT code, 3 runs (321 atoms): 132 to 176 s each on 16 vCPUs (AMD EPYC).", "relaxations in r²SCAN and then in HSE06, in our DFT code, 2 runs (81 atoms): 63 to 76 s each on 16 vCPUs (AMD EPYC).", "elastic bands in r²SCAN and then in HSE06, with their ends' relaxations, in our DFT code (81 atoms): 264 s on 16 vCPUs (AMD EPYC).", "HSE06 single point, in our DFT code (81 atoms): 57 s on 16 vCPUs (AMD EPYC).", "r²SCAN single points that test a closed shell against spin-polarised states, in our DFT code, 3 runs (81 to 321 atoms): 66 to 361 s each on 16 vCPUs (AMD EPYC)."]}